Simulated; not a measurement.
{"step": "Hf(MeCp)2* + H* → Hf(MeCp)* + MeCpH*", "abbreviations": {"MeCpH": "1-methylcyclopentadiene, C6H8", "MeCp": "methylcyclopentadienyl, C6H7"}, "face": "HfN(100)", "about": "Part of a network of reactions for the thermal atomic layer deposition of HfN on itself. The slab was cut from the crystal at rev-vdW-DF2's lattice (a = 4.529 Å), and is 6.9 Å thick, with its lowest 50% of atoms held and Hf and N outermost. In rev-vdW-DF2 it had the lowest surface energy of 6 endings with the film's own formula, of 6 low-index faces that aren't polar, each in its smallest cell. In rev-vdW-DF2's tests of this slab with Cl, CO and an adatom, a finer k-mesh than the energies' moved an energy of adsorption by up to 0.02 eV (1.1%), a wider cell (where the site was the same) by 0.01 eV (0.6%), and more held layers by 0.07 eV (3.0%), where the percentages are of those energies' mean size. Its low work function can bring the program's warning of density in the vacuum, but 7.5 Å more vacuum moved the energies of NH₃, NH₂ and Br by at most 0.001 eV (0.1% of their binding). Vibrations are taken on a rigid slab, so by the reduced mass the stretch of a bond to one of its N, other than H's, can be a quarter or more too low.", "method": "Plane-wave PAW DFT in our DFT code. rev-vdW-DF2 made the structures and vibrations, from starts that learned potentials proposed, and r²SCAN+rVV10, optB88-vdW and RPBE are single points on those structures. optB88-vdW is close kin to rev-vdW-DF2, so their agreement shows little, and RPBE has no dispersion, so it binds large fragments too weakly. A star marks what is adsorbed. Each fragment is alone in its cell on a clean face, where a film that grows is crowded and rough. Energies are electronic, with no zero-point energy unless they say so. The slab is Hf60N60, with its lowest 60 atoms held, in a cell of 1.54 nm² by 25 Å, with a dipole correction. Its k-mesh is 2×2 shifted for structures and 3×3 shifted for energies, which are extrapolated from a Gaussian smearing of 0.2 eV. Each energy had a search for lower electronic states. rev-vdW-DF2's also tested for a magnet, and the other methods have spin only where it found one. Wavenumbers are with the slab held still, so by the reduced mass the stretch of a bond to one of its atoms is too low, by up to about half where that atom is much the lighter. Reactants and products are each at their lowest found, and apart, from runs that aren't among those timed here. Atoms count as bonded within 1.22 times the sum of their covalent radii plus 0.1 Å, and hollows of different stacking aren't told apart.", "search": "The learned potential PET-MAD began 64 scans, and refined the lowest, which it also tried at 24 other places. Another learned potential climbed from 32 copies of the lowest tops. DFT tried 2 of the lowest paths, and a lower one may exist. Moves between sites and conformers are taken to be faster than the step. One calculator jumped between all these structures, which is the likely cause of any warning on its trajectory's energy.", "known_errors": ["Against 15 barriers of small molecules on Ru, Rh, Ir and NiAl, derived from measurements (three are those of functionals that match molecular beams, one of them RPBE), the mean absolute error was 0.41 eV (46% of the mean size) in rev-vdW-DF2, 0.50 (55%) in r²SCAN+rVV10, 0.35 (39%) in optB88-vdW and 0.16 (18%) in RPBE. On average rev-vdW-DF2 put the 7 from the gas 0.56 eV (77%) too low, the 5 splittings on the surface 0.29 eV (31%) too low and the 3 recombinations 0.28 eV (22%) too high. In rev-vdW-DF2, 29 differences between them of over 0.2 eV (0.87 on average) were 58% off, and 86% had the right sign. So rev-vdW-DF2 missed our pass mark (0.2 eV and 25%, with differences under 50% off and 85% right in sign). RPBE met it. Trends between faces are barely tested. No measured case had a halogen, a precursor or a large ligand, or was on Mo or a silicide.", "In all 26 whole reactions that were checked against tabulated enthalpies (of metal halides, carbonyls and RuO₄), all four methods put the way from the gaseous precursor to the film too far uphill, by a mean 1.6 to 1.9 eV a molecule (47% to 57% of the mean size). Their spread doesn't show this error, and how it's shared among the steps is unknown.", "A random 162 steps were searched again on PET-MAD alone, about three times as hard and from another seed. In rev-vdW-DF2 its top was over 0.1 eV lower (about 14% of a typical barrier) in 24, and that much higher in 11. Only 10 of the lower ones were converged saddles that lead to the products, and those were at most 0.5 eV lower.", "As a test of the program alone, VASP made r²SCAN+rVV10 single points on the same structures for 1099 steps of smaller fragments without spin. Its barriers differed from our DFT code's by a mean 0.004 eV (0.6% of their mean size), and by at most 0.03."], "outcome": "On the lowest proposed path DFT couldn't converge this step's saddle, so the barrier is only an estimate, which may be too high or too low. The top is no stationary point: DFT relaxed it with its reacting coordinates held where PET-MAD's path was highest, and with springs on any other bond within the adsorbate that was about to part. ", "reaction_energy_eV": {"rev-vdW-DF2": 0.89, "r²SCAN+rVV10": 0.77, "optB88-vdW": 0.77, "RPBE": 0.56, "range": "0.33 eV, 44% of their mean size (0.12 eV without RPBE)", "signs": "agree"}, "in_rev-vdW-DF2": {"apart": {"Hf(MeCp)2*": "Hf to 4 Hf and 1 N; C to 1 Hf (×2); H to 1 Hf (×2)", "H*": "H to 1 Hf", "Hf(MeCp)*": "Hf to 4 Hf and 1 N", "MeCpH*": "C to 1 Hf (×4); H to 1 Hf"}, "at_the_top": {"bonds_to_the_slab_Å": {"Hf1–N(s)": [2.13], "Hf1–Hf(s)": [3.08, 3.14, 3.16, 3.19], "C19–Hf(s)": [2.29], "C26–Hf(s)": [2.45, 2.68]}, "own_bonds_Å": {"Hf1–C6": 2.55, "C2–C6": 1.5, "Hf1–C7": 2.52, "C6–C7": 1.42, "Hf1–C9": 2.5, "C7–C9": 1.42, "Hf1–C11": 2.5, "C9–C11": 1.42, "Hf1–C13": 2.52, "C6–C13": 1.42, "C11–C13": 1.43, "C15–C19": 1.52, "C19–C20": 1.55, "C20–C22": 1.51, "C22–C24": 1.36, "C19–C26": 1.54, "C24–C26": 1.46}, "bader_charge_e": -0.72, "bader_charges_e": {"Hf1": 0.94, "C2": 0.04, "C6": -0.12, "C7": -0.17, "C9": -0.17, "C11": -0.17, "C13": -0.17, "C15": 0.03, "C19": -0.33, "C20": 0.04, "C22": -0.11, "C24": -0.08, "C26": -0.36}, "work_function_eV": {"clean": 2.87, "with_it": 3.36}, "d_band_centre_of_the_bonded_atoms_when_clean_eV": 1.44, "moment_of_the_cell_μB": 0.97, "largest_move_of_a_slab_atom_Å": 0.29, "wavenumbers_cm-1": "37 41 44 49 61 76 85 89 118 131 156 161 169 190 236 243 269 273 321 330 340 392 461 587 590 596 624 658 666 743 754 769 809 815 830 843 873 893 905 924 945 960 963 1011 1012 1020 1032 1053 1057 1076 1105 1124 1164 1221 1228 1237 1313 1335 1345 1359 1368 1391 1406 1416 1429 1435 1446 1478 1506 2692 2835 2872 2881 2887 2928 2953 2975 3002 3015 3081 3118 3121 3136 3149"}}, "notes": ["Whatever has over nine atoms other than H is in a wider cell than the rest. Each energy is taken against its own cell's clean slab."], "run_times": ["a search for a fragment's poses with the learned potential PET-MAD (147 atoms): 1,608 s on 16 vCPUs (Intel Xeon).", "a search for a step's saddles with the learned potential PET-MAD (148 atoms): 8,648 s on 16 vCPUs (Intel Xeon).", "rev-vdW-DF2 search for a saddle and its ends in our DFT code, with the learned potential PET-MAD choosing the steps (148 atoms): 19,751 s on 16 vCPUs (Intel Xeon).", "rev-vdW-DF2 relaxation of a slab in our DFT code (120 atoms): 125 s on 16 vCPUs (AMD EPYC).", "a run of our DFT code that needed more memory (120 atoms): 1,107 s on 16 vCPUs (Intel Xeon).", "rev-vdW-DF2 single point on a slab in our DFT code, with a search for lower electronic states, 2 runs (120 to 148 atoms): 928 to 988 s each on 32 vCPUs (AMD EPYC, Intel Xeon).", "r²SCAN+rVV10 single point on a slab in our DFT code, with a search for lower electronic states (120 atoms): 899 s on 16 vCPUs (Intel Xeon).", "optB88-vdW single point on a slab in our DFT code, with a search for lower electronic states (120 atoms): 219 s on 16 vCPUs (AMD EPYC).", "RPBE single point on a slab in our DFT code, with a search for lower electronic states (120 atoms): 162 s on 16 vCPUs (AMD EPYC).", "rev-vdW-DF2 single point on a slab in our DFT code, with a search for lower electronic states (120 atoms): 70 s on 16 vCPUs (AMD EPYC).", "searches for saddles and their ends with a learned potential, and not DFT (148 atoms): 21 s on one shared H100.", "r²SCAN+rVV10 single point on a slab in our DFT code, with a search for lower electronic states (148 atoms): 1,494 s on 32 vCPUs (AMD EPYC).", "optB88-vdW single point on a slab in our DFT code, with a search for lower electronic states (148 atoms): 773 s on 32 vCPUs (Intel Xeon).", "RPBE single point on a slab in our DFT code, with a search for lower electronic states (148 atoms): 658 s on 32 vCPUs (AMD EPYC).", "rev-vdW-DF2 force constants of an adsorbate by finite differences in our DFT code, 5 runs (148 atoms): 2,370 to 6,766 s each on 16 vCPUs (AMD EPYC, Intel Xeon)."]}